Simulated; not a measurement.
{"formula": "Na2Ti2Sb2O", "space_group": "I4/mmm", "property": "sound speeds, the Debye temperature, and rough estimates of the thermal conductivity", "method": {"name": "Christoffel's equation for sound, starting from the crystal as relaxed in SCAN", "program": "VASP 6.6.1", "in_general": "The elastic constants, from strained cells in the ground state's own method, give the speeds and the Debye temperature. Cahill's model gives the conductivity of a glass, and Slack's formula a rough one for the crystal, with no scattering calculated and the anharmonicity guessed from Poisson's ratio. In our test on 51 measured crystals, with r²SCAN's elastic constants, Slack's was typically off by a factor of 2.6, either way. The ground state's own program gives the stresses. Our own scripts fit the elastic constants to them, and apply the published formulas.", "caveats": ["The ground state's runs didn't search the filling of the open d or f shell, so a state of lower energy, perhaps with a gap, may have been missed."]}, "structure": {"cell": {"a": 4.153, "c": 16.412}, "sites": [["Na", "4e", 0, 0, 0.1809], ["Ti", "4c", 0, 0.5, 0], ["Sb", "4e", 0, 0, 0.3786], ["O", "2a", 0, 0, 0]], "relaxed_in": "SCAN", "starting_structure": "a measured one from the Crystallography Open Database"}, "values": {"longitudinal_sound_speed_of_a_polycrystal_in_km/s": null, "shear_sound_speed_of_a_polycrystal_in_km/s": null, "Debye_mean_of_the_sound_speeds_in_km/s": null, "highest_sound_speed_in_any_direction_in_km/s": null, "lowest_sound_speed_in_any_direction_in_km/s": null, "acoustic_impedance_of_a_polycrystal_in_MRayl": null, "Debye_temperature_from_the_elastic_constants_in_K": null, "least_lattice_thermal_conductivity_at_300_K_by_Cahill's_model_in_W/(m_K)": null, "lattice_thermal_conductivity_at_300_K_by_Slack's_formula_in_W/(m_K)": null}, "notes_on_the_results": {"notes": ["Sound, from the elastic constants by VASP's SCAN: not settled, since a strained cell's calculation failed."]}, "run_times": {"this_calculation": ["The learned potential PET-OMat, finite-difference Hessian to precondition DFT's relaxation, 5 runs (28 atoms): 10 to 11 s each on 4 vCPUs (AMD EPYC), summing to 54 s.", "VASP, SCAN relaxation in a fixed cell for the elastic constants (28 atoms, 6×6×6 k-mesh, spin-polarised, 6 steps): 4.6 h on 32 vCPUs (AMD EPYC).", "VASP, SCAN relaxation in a fixed cell for the elastic constants, unfinished (28 atoms, 6×6×6 k-mesh, spin-polarised): 5.0 h on 32 vCPUs (Intel Xeon).", "Together these used 308 vCPU-hours."]}}